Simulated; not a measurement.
{"formula": "La", "space_group": "P6_3/mmc", "property": "optical response and colour of a metal", "method": {"name": "r²SCAN", "program": "dft", "known_error": "In our tests on 21 metals, its reflectance near 633 nm missed the measured one by 4 percentage points in the median, but by 19 to 28 in copper, TiN and AuAl₂, and in an earlier test by 38 in VN."}, "notes": ["The spectrum is that of independent particles, without local fields or spin–orbit coupling. The free electrons' damping isn't calculated, but taken as 0.1 eV. The transitions between bands are smeared by 0.1 eV, and their lifetimes, which would smooth peaks and dips, are left out.", "A reflectance is a flat surface's at normal incidence, and the colour is that of its mirror reflection in daylight. They and ε are means over polarisations. The film is free-standing and has that mean ε, and the sunlight is AM1.5G. The sphere is far smaller than the wavelength, and a value for a range is a mean over photon energy.", "r²SCAN misplaces the f levels of La, so the transitions from or to them are unreliable.", "The lowest plasmon is taken as the first energy at which ε₁ rises through zero with an ε₂ under 2, or under 5 if that zero is sharp. The strongest peak of energy loss can lie far higher. Over 8 eV ε₁ often grazes zero, so the plasmon can be many eV wide, and another zero could have counted. Its energy hasn't been tested against measurement."], "values": {"unscreened_plasma_energy_of_free_electrons_eV": 3.88, "least_unscreened_plasma_energy_over_polarisations_eV": 3.65, "polarisation_of_plasmon_and_onset": "along c", "lowest_plasmon_eV": 9.3, "interband_onset_eV": null, "reflectance_percent": {"450 nm": 71, "550 nm": 75, "633 nm": 73, "650 nm": 73}, "permittivity_at_633_nm": {"ε1": -18, "ε2": 24}, "interband_ε2": {"0.5 eV": 119, "0.75 eV": 65, "1 eV": 58, "1.25 eV": 41, "1.5 eV": 32, "2 eV": 23, "3 eV": 7.9, "5 eV": 2.3}, "plasmonic_quality_−ε1/ε2_at_633_nm": 0.76, "colour_CIELAB": {"L*": 89, "a*": -2, "b*": 2, "C*": 3}, "sunlight_absorbed_by_an_opaque_piece_percent": 26, "daylight_through_a_10_nm_film_percent": 19, "width_of_hyperbolic_range_eV": 0.0, "absorption_of_a_small_sphere_in_water_um2_per_um3": {"400 to 700 nm": 13, "700 to 1350 nm": 3.2}, "mean_interband_ε2_from_800_to_2500_nm": 57}, "structure": {"cell": {"a": 3.781, "c": 12.035}, "sites": [["La", "2a", 0, 0, 0], ["La", "2c", "1/3", "2/3", 0.25]], "relaxed_in": "r²SCAN", "starting_structure": "a measured one from the Crystallography Open Database"}, "ground_state": {"method": "r²SCAN", "program": "dft", "energy_above_hull_meV_per_atom": 0, "magnetic_order": "none"}, "notes_on_the_results": {"notes": ["The free electrons' plasma energy is 3.88 eV (3.7 across c and 4.3 along c). The plasmon is given for light polarised along c, where the crystal conducts best. With the transitions between bands, the lowest plasmon lies at 9.30 eV, where that polarisation's ε₁ rises through zero and ε₂, with the free electrons' part, is 0.54.", "For light polarised along c, the ε₂ of the transitions between bands is already over 1 at 0.3 eV, the lowest energy that is looked at, so no onset is given. A clear window, in which it stays under 1 just above the plasmon, is looked for only where the plasmon lies under 5 eV.", "At 633 nm, depending on the polarisation, it reflects 72% across c and 76% along c, a contrast of 4 points.", "The absorption of a small sphere of it in water has no strong, clear peak between 0.5 and 5 eV, but rises to 202 μm² per μm³ by 5 eV. The sphere's plasmon needs ε₁ near −3.5 and a small ε₂."]}, "run_times": {"this_property": ["r²SCAN single point with independent-particle optics (4 atoms, 576 k-points, 88 empty bands): 11 min on 4 vCPUs (AMD EPYC)."]}}